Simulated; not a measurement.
{"formula": "ScSe2", "space_group": "C2/m", "property": "lattice thermal conductivity", "of": {"temperature_K": 600}, "method": {"name": "the phonons' Boltzmann equation with three-phonon, four-phonon and isotope scattering, and wave-like tunnelling between branches, on forces from r²SCAN", "program": "The DFT code, phono3py 4.13 and FourPhonon 1.3, with our own scripts for the force constants", "known_error": "In our test of r²SCAN near 300 K on 44 crystals that are bonded in three dimensions, it lay typically 13% above single crystals' measured values and 50% above polycrystals', and one in ten was off by a factor of 2."}, "notes": ["The conductivity is a mean over directions, for the perfect lattice as it is at 0 K, whether or not that survives to this temperature.", "The force constants were fitted to the forces in 244 randomly displaced supercells, with Born charges found by perturbation theory with r²SCAN.", "The strongest bonds set the cubic forces' share, which says little of a loosely held atom.", "The carriers' medians are weighted by the heat that each mode carries, and that of the free path needn't be the product of the other two. These medians follow whichever modes still carry the heat, so more scattering can raise them.", "The carriers' speed along a direction is only its part that way, and the figures that name no direction are of the mean.", "Branches are counted from the lowest at each wavevector.", "The phonons' mesh has 2,210 wavevectors, and a listed mode's share of the heat is that of all its equivalent wavevectors together. The modes nearest Γ also stand for the longer waves that the mesh misses, so their shares, and those of the lowest frequencies, depend on the mesh. The four-phonon rates are sampled at random, so the lifetime and share of a mode that is scattered mostly that way can be far off.", "Tunnelling between branches is in the conductivity, and is left out of the shares of the heat and of the medians.", "The grains' walls are taken to scatter every phonon. The values by axis within one grain have the bulk crystal's tunnelling.", "An element's sites are numbered in the order in which the structure lists them.", "Wavevectors q are in the reciprocal axes of the conventional cell."], "caution": "The crystal's structure or ground state is in some doubt; see the notes after the results.", "structure": {"cell": {"a": 14.258, "b": 3.891, "c": 5.368, "beta": 99.61}, "sites": [["Sc", "4i", 0.1761, 0, 0.2168], ["Se", "4i", 0.1872, 0, 0.7228], ["Se", "4i", 0.459, 0, 0.7884]], "relaxed_in": "r²SCAN", "starting_structure": "a calculated one from the Alexandria database"}, "values": {"conductivity_W_per_m_K": 2.7, "conductivity_by_axis_W_per_m_K": {"a": 1.4, "b": 3.6, "c": 3.2}, "isotopically_pure_conductivity_W_per_m_K": 2.8, "conductivity_in_100_nm_grains_W_per_m_K": 2.2, "conductivity_by_axis_within_one_100_nm_grain_W_per_m_K": {"a": 0.91, "b": 2.9, "c": 2.7}, "frequency_below_which_heat_is_carried_in_100_nm_grains_cm-1": {"50%": 63, "90%": 161}, "percent_of_heat_by_the_lowest_three_branches_in_100_nm_grains": 61, "lattice_thermal_diffusivity_mm2_per_s": 1.6, "isochoric_heat_capacity_MJ_per_m3_K": 1.67, "heat_carriers": {"median_free_path_nm": 14, "median_speed_km_per_s": 2.2, "median_lifetime_ps": 6.3, "percent_of_heat_capacity_that_carries_half_the_heat": 2.3}, "heat_carriers_along_the_best_direction": {"median_speed_km_per_s": 1.8, "median_lifetime_ps": 4.9, "percent_of_heat_capacity_that_carries_half_the_heat": 2.1}, "heat_carriers_along_the_worst_direction": {"median_speed_km_per_s": 1.6, "median_lifetime_ps": 16, "percent_of_heat_capacity_that_carries_half_the_heat": 0.25}, "frequency_below_which_heat_is_carried_cm-1": {"50%": 51, "90%": 143}, "percent_of_heat_by_frequency_cm-1": {"0 to 20": 12, "20 to 40": 26, "40 to 60": 20, "60 to 80": 13, "80 to 100": 11, "100 to 120": 6, "120 to 140": 3, "140 to 160": 2, "160 to 180": 3, "over 180": 5}, "percent_of_heat_by_branch": {"1": 24, "2": 26, "3": 19, "4": 6, "5": 6, "6": 5, "7 to 18": 14}, "modes_that_carry_the_most_heat": [{"branch": 2, "at": "q = (1/5, 1/17, 0)", "equivalent_wavevectors": 4, "frequency_cm-1": 18, "speed_km_per_s": 2.5, "lifetime_ps": 91, "percent_of_heat": 1.9}, {"branch": 3, "at": "q = (1/5, 0, 0)", "equivalent_wavevectors": 2, "frequency_cm-1": 19, "speed_km_per_s": 4.0, "lifetime_ps": 60, "percent_of_heat": 1.7}, {"branch": 3, "at": "q = (0, 1/17, 0)", "equivalent_wavevectors": 2, "frequency_cm-1": 23, "speed_km_per_s": 4.5, "lifetime_ps": 41, "percent_of_heat": 1.6}, {"branch": 2, "at": "q = (0, 0, 1/13)", "equivalent_wavevectors": 2, "frequency_cm-1": 11, "speed_km_per_s": 2.2, "lifetime_ps": 180, "percent_of_heat": 1.6}, {"branch": 3, "at": "q = (0, 1/17, 1/13)", "equivalent_wavevectors": 4, "frequency_cm-1": 31, "speed_km_per_s": 4.5, "lifetime_ps": 18, "percent_of_heat": 1.2}, {"branch": 1, "at": "q = (0, 0, 1/13)", "equivalent_wavevectors": 2, "frequency_cm-1": 10, "speed_km_per_s": 2.5, "lifetime_ps": 86, "percent_of_heat": 1.0}, {"branch": 3, "at": "q = (1/5, 1/17, −1/13)", "equivalent_wavevectors": 4, "frequency_cm-1": 31, "speed_km_per_s": 4.0, "lifetime_ps": 20, "percent_of_heat": 1.0}, {"branch": 1, "at": "q = (1/5, 0, 0)", "equivalent_wavevectors": 2, "frequency_cm-1": 9, "speed_km_per_s": 2.0, "lifetime_ps": 130, "percent_of_heat": 0.9}], "heat_capacity_weighted_anharmonic_linewidth_percent_of_frequency": 3.7, "cubic_forces_at_classical_thermal_displacements_percent_of_harmonic": 28, "four_phonon_percent_of_heat_carrying_phonons_scattering": 15, "tunnelling_percent_of_conductivity": 7}, "ground_state": {"method": "r²SCAN", "program": "dft", "energy_above_hull_meV_per_atom": 58, "magnetic_order": "none"}, "notes_on_the_results": {"notes": ["The conductivity would be 19% higher without four-phonon scattering, and 2% lower in the relaxation-time approximation.", "Our own correction for the longest sound waves, which phono3py's mesh samples poorly, gives 7% of the conductivity.", "Tunnelling isn't calculated again for the mean values without four-phonon scattering, with one isotope of each element and in grains, but is held at 0.19 W/(m K).", "By the fitted force constants, the lowest optical mode at Γ is 63 cm⁻¹, moving the atoms mostly along b, with 80% of its kinetic energy on Se (59% on Se2 and 21% on Se1) and 20% on Sc; and the lowest mode of the waves that double the cell, at the zone-boundary point q = (1, 0, 0), is 35 cm⁻¹, moving the atoms mostly along c, with 65% of its kinetic energy on Se (54% on Se1 and 12% on Se2) and 35% on Sc. Under 40 cm⁻¹ the fit can be off by tens of cm⁻¹, and can hide a weak instability.", "A separate calculation of its harmonic spectrum, by frozen waves, found no imaginary mode at its own wavevectors.", "The remaining notes are on the crystal's structure and ground state.", "In r²SCAN, a gap as narrow as this crystal's is often half the real one, or less."]}, "run_times": {"this_property": ["Drawing of randomly displaced supercells: 1 s on 4 vCPUs (AMD EPYC).", "r²SCAN single point, 224 runs: from 7 s (18 atoms, 45 k-points) to 49 s (30 atoms, 4×4×4 k-mesh) on 16 vCPUs (AMD EPYC), summing to 73 min.", "r²SCAN single point, 24 runs (18 atoms, 36 k-points): 21 to 35 s each on 4 vCPUs (AMD EPYC), summing to 12 min.", "r²SCAN DFPT permittivity and Born charges with their ground state (6 atoms, 162 k-points, further k-points of its own for the field's response): 27 s on 16 vCPUs (AMD EPYC).", "phono3py and FourPhonon, phonon Boltzmann transport with three-phonon scattering and randomly sampled four-phonon processes, after a fit of force constants to given forces (6 atoms, 2,210 three-phonon q-points): 4.6 min on 16 vCPUs (AMD EPYC).", "Together these used 22 vCPU-hours."]}}